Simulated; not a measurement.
{"formula": "InVF3", "space_group": "C2/m", "property": "effective masses", "method": {"name": "r²SCAN+U+rVV10 without spin–orbit coupling or phonons, as the bare bands' conductivity masses, averaged over each edge's carriers at 300 K", "program": "The DFT code and BoltzTraP2 26.3.1"}, "notes": ["The layers lie in the ab plane.", "A carrier's mass is the harmonic mean over directions.", "The distance to the next band is the least at one k-point, among the states within 0.1 eV of the edge.", "Spin–orbit coupling on its heavy atoms can change the masses markedly.", "The moments are held in their order, which a real crystal may have lost at 300 K. Another order, even of nearly the same energy, can halve or double a heavy mass.", "Values are capped at 50 mₑ. A heavier mass is only rough, and the interpolation's noise can make it far too light.", "These masses can depend strongly on the U, and with the same U two codes differed by a quarter in one of our tests. Real carriers in such a crystal may hop as small polarons, which are left out.", "Coordinates of k are in the reciprocal axes of the conventional cell.", "The remaining notes are on the crystal's structure and ground state.", "In our tests on five chlorides and bromides, the gap in r²SCAN with a U was up to 1.5 eV too narrow. We have tested no fluoride, whose gap may be several eV too narrow.", "r²SCAN+U+rVV10 can choose the wrong magnetic order, or give one to a crystal that really has none."], "caution": "Some of these results are doubtful; see the notes after them.", "structure": {"cell": {"a": 9.675, "b": 4.147, "c": 8.734, "beta": 108.85}, "sites": [["In", "4i", 0.1464, 0, 0.3537], ["V", "4i", 0.3696, 0, 0.0603], ["F", "4i", 0.1411, 0, 0.9527], ["F", "4i", 0.3408, 0, 0.2776], ["F", "4i", 0.4044, 0, 0.8349]], "relaxed_in": "r²SCAN+U+rVV10 (U = 1 eV on V)", "starting_structure": "a calculated one from the Alexandria database"}, "values": {"electron_mass_mₑ": 0.84, "electron_masses_by_direction_mₑ": {"along b": 0.36, "at 7° from [10−1]": 2.0, "at 13° from [101]": 3.5}, "electron_mass_within_layers_mₑ": 0.62, "electron_density_of_states_mass_mₑ": 2.0, "effective_density_of_conduction_states_at_300_K_per_cm3": 7.1e+19, "conduction_bottom_at": "near k = (0, 0.6, 0)", "distance_to_the_next_conduction_band_of_its_spin_eV": 0.5, "hole_mass_mₑ": 4.9, "hole_masses_by_direction_mₑ": {"along b": 2.0, "along c": 10, "normal to the bc plane": "over 50"}, "hole_mass_within_layers_mₑ": 3.8, "hole_density_of_states_mass_mₑ": 9.6, "effective_density_of_valence_states_at_300_K_per_cm3": 7.4e+20, "valence_top_at": "near k = (0.02, 0.49, −0.49)", "distance_to_the_next_valence_band_of_its_spin_eV": 0.17}, "ground_state": {"method": "r²SCAN+U+rVV10", "program": "dft", "energy_above_hull_meV_per_atom": 100, "magnetic_order": "antiferromagnetic"}, "notes_on_the_results": {"notes": ["Holes, whose edge lies at a point near k = (0.02, 0.49, −0.49): 1.96 mₑ along b, 10.1 along c and 1000 normal to the bc plane, with a harmonic mean of 4.92. Within the layers the mass runs from 1.96 mₑ along b to 96 along a, with a harmonic mean of 3.84, or 3.77 with the heavier counted as 50. Their density-of-states mass, with all bands and valleys, is 9.57 mₑ. At the edge's own wavevector, the next band of its spin lies 0.25 eV lower. Among the states within 0.1 eV of the edge, that vertical distance falls to about 0.17 eV.", "The gap of these bands, 1.10 eV, is well under HSE06's, 1.92, but HSE06 can overstate the gaps of such compounds, so either may be the nearer.", "The remaining notes are on the crystal's structure and ground state.", "The crystal's relaxation moved far from the starting structure.", "Another structure of this formula, one from Alexandria in space group Pm-3m, lies 40 meV per atom below the crystal."], "on_the_method": {"known_error": "We have no test on magnets or on bands as narrow as its holes', whose masses depend strongly on the functional and the U, and whose real carriers often hop as small polarons."}}, "run_times": {"this_property": ["r²SCAN+U+rVV10 single point with band energies, 6 runs (10 atoms, 240 k-points, spin-polarised): from 16 s (bands at 1 k-point) to 43 s (bands at 291 k-points) on 16 vCPUs (AMD EPYC), summing to 3.1 min.", "BoltzTraP2, band interpolation and Boltzmann transport (10 atoms, 10 bands, 606 irreducible k-points): 9 s on 4 vCPUs (AMD EPYC).", "Together these used 50 vCPU-minutes."]}}